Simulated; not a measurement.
{"formula": "VFeP", "space_group": "Pnma", "property": "a calculation that gave no result", "of": {"calculation": "magnetocrystalline anisotropy", "settings": {"functional": "r2SCAN", "self-consistent": false}}, "method": {"name": "magnetocrystalline anisotropy, for the crystal as relaxed in r²SCAN", "program": "dft"}, "caution": "The crystal's structure or ground state is in some doubt; see the notes after the results.", "structure": {"cell": {"a": 5.855, "b": 3.486, "c": 6.623}, "sites": [["V", "4c", 0.0234, 0.25, 0.1761], ["Fe", "4c", 0.1428, 0.25, 0.5628], ["P", "4c", 0.2707, 0.25, 0.8782]], "relaxed_in": "r²SCAN", "starting_structure": "a calculated one from the Materials Project"}, "ground_state": {"method": "r²SCAN", "program": "dft", "energy_above_hull_meV_per_atom": 0, "magnetic_order": "antiferromagnetic"}, "notes_on_the_results": {"notes": ["The anisotropy is not settled, since the spins' response to spin–orbit coupling comes out unstable. An unstable response may be the method's fault, or the calculated collinear order may be no minimum.", "The remaining notes are on the crystal's structure and ground state.", "Learned potentials relaxed some other structures of this formula and put them higher, and DFT didn't calculate them, so one may still be lower.", "DFT often gives a metal weak moments that the real one lacks, so this one's may not be real."]}, "run_times": {"this_calculation": ["r²SCAN single point with force-theorem magnetic anisotropy, stopped by an error, 3 runs (12 atoms, 378 k-points, spin-polarised): 2.1 to 3.0 min each on 16 vCPUs (AMD EPYC), summing to 7.8 min."]}}